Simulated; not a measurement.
{"formula": "BaLaAgSeS2", "space_group": "Cmcm", "property": "electronic permittivity and Born charges", "method": {"name": "HSE06 perturbation theory, with the ions held, on the structure from r²SCAN+rVV10", "program": "dft", "known_error": "In our tests of HSE06 on 19 crystals without moments, the electronic permittivity was typically 2% from the measured one, and at worst 35% too low."}, "notes": ["The indices and the reflectance, at normal incidence, hold well below the gap and above the vibrations, and the polarisability is by Clausius and Mossotti's relation. A single permittivity is a mean over directions, and the single index and the reflectance follow from the mean electronic permittivity. The principal indices are listed lowest first, and the birefringence is their spread.", "Tensors have x along a and y in the plane of a and b, and a Born tensor is that of the atom at its site's listed position, with a row for each direction of the field.", "The structure's stability wasn't tested in HSE06.", "The remaining notes are on the crystal's structure and ground state.", "r²SCAN+rVV10 puts Cu's and Ag's filled d levels too high, so such a compound's gap is typically 0.6 to 1.1 eV too narrow, and can close."], "caution": "Some of these results are doubtful; see the notes after them.", "values": {"electronic_permittivity": 5.6, "refractive_index": 2.37, "principal_refractive_indices": [2.279, 2.386, 2.434], "birefringence": 0.155, "reflectance_below_the_gap": 0.165, "electronic_polarisability_Å3_per_formula_unit": 23.6, "electronic_permittivity_tensor": [[5.92, 0, 0], [0, 5.19, 0], [0, 0, 5.7]], "born_charges_e": [{"site": "Ag", "mean": 0.54, "tensor": [[0.62, 0, 0], [0, 0.55, 0], [0, 0, 0.46]]}, {"site": "Ba", "mean": 2.9, "tensor": [[2.82, 0, 0], [0, 3.47, 0], [0, 0, 2.4]]}, {"site": "La", "mean": 3.84, "tensor": [[4.54, 0, 0], [0, 2.52, -0.06], [0, -0.29, 4.47]]}, {"site": "Se", "mean": -2.35, "tensor": [[-2.17, 0, 0], [0, -2.07, 0], [0, 0, -2.8]]}, {"site": "S", "mean": -2.47, "tensor": [[-2.9, 0, 0], [0, -2.24, 0.31], [0, 0.45, -2.26]]}]}, "structure": {"cell": {"a": 4.264, "b": 13.93, "c": 11.003}, "sites": [["Ag", "4c", 0, 0.4732, 0.25], ["Ba", "4c", 0, 0.759, 0.25], ["La", "4a", 0, 0, 0], ["Se", "4c", 0, 0.0873, 0.25], ["S", "8f", 0, 0.3659, 0.0652]], "relaxed_in": "r²SCAN+rVV10", "starting_structure": "a calculated one from the Open Quantum Materials Database"}, "ground_state": {"method": "r²SCAN+rVV10", "program": "dft", "energy_above_hull_meV_per_atom": 22, "magnetic_order": "none"}, "notes_on_the_results": {"notes": ["Those differ slightly, which adds to the error of any difference between the runs, and can by itself fail a check.", "The field's k-mesh was a little too coarse. So HSE06's response is corrected by two thirds of the change that r²SCAN shows from that mesh to a converged one, since HSE06's electronic permittivity changed by about that share in our tests. Uncorrected, the mean electronic permittivity is 5.52."]}, "run_times": {"this_property": ["HSE06 single point (12 atoms, 16 k-points): 15 s on 16 vCPUs (AMD EPYC).", "HSE06 DFPT permittivity and Born charges with their ground state (12 atoms, 16 k-points): 17 min on 16 vCPUs (AMD EPYC).", "r²SCAN DFPT permittivity and Born charges with their ground state (12 atoms, 16 k-points): 3.2 min on 4 vCPUs (AMD EPYC).", "r²SCAN DFPT permittivity and Born charges with their ground state (12 atoms, 81 k-points, further k-points of its own for the field's response): 23 s on 16 vCPUs (AMD EPYC).", "Together these used 5.0 vCPU-hours."]}}